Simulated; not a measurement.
{"formula": "Li2Mn3SnO8", "space_group": "Cmc2_1", "property": "magnetic ground state among collinear orders", "method": {"name": "r²SCAN+U (U = 1.7 eV on Mn)", "program": "dft", "known_error": "On oxides and halides with a U in our tests, it told rightly whether a magnet has a net moment or is an antiferromagnet in 158 of 184, missed measured ordered moments by 0.3 μB on average, and gave an order to 10 of 11 that really have none. Its competing phases and elements may have used any of our builds. Put on one zero, their energies agreed within 0.13 meV per atom in nine of ten, but about one magnetic run in fifty ended in another state."}, "notes": ["The moments are spins alone, and a site's is that within a sphere whose radius is about 0.4 of its atom's shortest bond.", "A label such as Mn1 counts that element's sites, in the structure's order.", "The values with spin–orbit coupling rest on a further run, with no atom moved and the spins started along c. All the others leave it out.", "In our tests on oxides, the gap in r²SCAN with a U missed measured ones by 0.5 eV on average, and was about as often too wide as too narrow."], "caution": "Some of these results are doubtful; see the notes after them.", "structure": {"cell": {"a": 5.736, "b": 10.485, "c": 9.636}, "sites": [["Li", "4a", 0, 0.0118, 0], ["Li", "4a", 0, 0.3473, 0.0944], ["Mn", "4a", 0, 0.1718, 0.7771], ["Mn", "8b", 0.2469, 0.4179, 0.7766], ["Sn", "4a", 0, 0.3156, 0.5012], ["O", "4a", 0, 0.0072, 0.6875], ["O", "4a", 0, 0.1454, 0.3924], ["O", "4a", 0, 0.332, 0.8761], ["O", "4a", 0, 0.4718, 0.6501], ["O", "8b", 0.2222, 0.2403, 0.6529], ["O", "8b", 0.2361, 0.0993, 0.8958]], "relaxed_in": "r²SCAN+U (U = 1.7 eV on Mn)", "starting_structure": "a calculated one from the Alexandria database"}, "values": {"magnetic_order": "ferrimagnetic", "kind_of_order_is_decided_in_this_method": false, "net_moment_μB_per_formula_unit": 3.0, "magnetisation_T": 0.24, "site_moments_μB": {"Mn1": 2.64, "Mn2": [3.34, -3.34], "O5": [0.03, -0.07], "O6": [0.05, -0.05]}, "with_spin_orbit": {"sizes_of_spin_moments_μB": {"Mn": {"from": 2.64, "to": 3.34}}, "net_spin_moment_μB_per_formula_unit": 3.0}, "without_it_on_the_same_k_points": {"sizes_of_spin_moments_μB": {"Mn": {"from": 2.64, "to": 3.34}}, "net_spin_moment_μB_per_formula_unit": 3.0}, "list_of_orders": [{"order": "the ground state's order (spins opposed in all of the Mn2–Mn2 pairs at 2.84 Å, all at 2.90 Å, none at 5.11 Å, all at 5.25 Å and none of the Mn1–Mn1 pairs at 5.84 Å)", "energy_meV_per_magnetic_atom": -11.8}, {"order": "spins opposed in all of the Mn2–Mn2 pairs at 2.84 Å, all at 2.90 Å, none at 5.11 Å, all at 5.25 Å and all of the Mn1–Mn1 pairs at 5.84 Å", "energy_meV_per_magnetic_atom": -11.4}, {"order": "spins opposed in all of the Mn2–Mn2 pairs at 2.84 Å, all at 2.90 Å, all at 5.11 Å, all at 5.25 Å and none of the Mn1–Mn1 pairs at 5.84 Å", "energy_meV_per_magnetic_atom": -10.7}, {"order": "parallel spins", "energy_meV_per_magnetic_atom": 0}]}, "ground_state": {"method": "r²SCAN+U", "program": "dft", "energy_above_hull_meV_per_atom": 11}, "notes_on_the_results": {"notes": ["By their coarse meshes of k-points, the list's energies can be several meV off.", "Learned potentials relaxed some other structures of this formula and put them higher, and DFT didn't calculate them, so one may still be lower.", "The magnetic order is undecided, since the lowest states are too close to rank with confidence. One of them has opposed spins and no net moment, and the values are for another. Spins are opposed in all of the Mn2–Mn2 pairs at 2.83 Å and in all at 2.90 Å.", "This is the lowest state found from 24 collinear starts. The list's distances and energies, per Mn, are from rougher runs with fewer k-points, on the structure relaxed from parallel spins. With the two compared states relaxed and with the full k-points, this state lies 12.7 meV per Mn below parallel spins. The list leaves out further states, from −10.3 up.", "The electrons with a U may settle in several states, and this is the lowest that a search found in this cell."]}}